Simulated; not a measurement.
{"formula": "Ca13In14", "space_group": "C2/m", "property": "relaxed structure and formation energy", "method": {"name": "r²SCAN", "program": "dft", "known_error": "On alloys and other crystals with few anions or none in our tests, it missed measured formation enthalpies by 0.05 eV per atom and volumes by 1.5% on average. Its competing phases and elements may have used any of our builds. Put on one zero, their energies agreed within 0.13 meV per atom in nine of ten, but about one magnetic run in fifty ended in another state."}, "notes": ["A learned potential took the relaxation's first steps, and DFT finished it. No distortion of lower symmetry was looked for, except any that an order of spins or orbitals brings, so the crystal may be unstable against one.", "The hull is built from a list of measured and predicted phases of these elements, in the same method. Most of those were relaxed by a learned potential and then loosely by DFT, which in a few left the potential's cell as it was.", "The states at the Fermi level are averaged over about 0.1 eV.", "A label such as Ca1 counts that element's sites, in the structure's order.", "The formation energy is relative to fcc Ca and tetragonal In.", "Our list of phases has no other structure of this formula, so none was compared."], "structure": {"cell": {"a": 16.029, "b": 10.195, "c": 10.079, "beta": 107.63}, "sites": [["Ca", "2a", 0, 0, 0], ["Ca", "4i", 0.1892, 0, 0.5805], ["Ca", "4i", 0.4933, 0, 0.2925], ["Ca", "8j", 0.1367, 0.2207, 0.2703], ["Ca", "8j", 0.1476, 0.2047, 0.8652], ["In", "4g", 0, 0.3403, 0], ["In", "4h", 0, 0.2249, 0.5], ["In", "4i", 0.0015, 0, 0.6813], ["In", "4i", 0.246, 0, 0.14], ["In", "4i", 0.332, 0, 0.9088], ["In", "8j", 0.166, 0.3585, 0.58]], "relaxed_in": "r²SCAN", "before_relaxation": {"source": "a guess, made by putting other elements into another crystal's structure, and relaxing or resizing it with learned potentials", "space_group": "C2/m", "cell": {"a": 16.091, "b": 10.226, "c": 10.061, "beta": 107.92}, "sites": [["Ca", "2a", 0, 0, 0], ["Ca", "4i", 0.1917, 0, 0.5804], ["Ca", "4i", 0.4952, 0, 0.2964], ["Ca", "8j", 0.1378, 0.2203, 0.2701], ["Ca", "8j", 0.1487, 0.2044, 0.8658], ["In", "4g", 0, 0.3412, 0], ["In", "4h", 0, 0.228, 0.5], ["In", "4i", 0.0014, 0, 0.6788], ["In", "4i", 0.2465, 0, 0.1388], ["In", "4i", 0.3327, 0, 0.9101], ["In", "8j", 0.1669, 0.3577, 0.5788]]}}, "values": {"formation_energy_eV_per_atom": -0.549, "energy_above_hull_meV_per_atom": 38, "cohesive_energy_eV_per_atom": 2.8, "band_gap_eV": 0.0, "states_at_fermi_level_per_eV_per_atom": 0.46, "unenhanced_sommerfeld_coefficient_mJ_per_K2_per_mol_of_atoms": 1.08, "density_g_per_cm3": 4.5, "volume_Å3_per_atom": 29.07, "magnetic_order": "none", "dimensions_of_bonding": 3, "is_polar": false, "nearest_neighbours_Å": {"In–In": 2.88, "Ca–In": 3.17}, "neighbours": {"Ca1": "6 In (2 at 3.22, 2 at 3.47 and 2 at 3.76 Å) and 8 Ca (4 at 3.70 and 4 at 3.71 Å)", "Ca2": "9 In at 3.38 to 3.69 Å and 6 Ca (2 at 3.74, 2 at 3.77 and 2 at 3.95 Å)", "Ca3": "11 In at 3.40 to 3.95 Å and 5 Ca (2 at 3.71, 2 at 3.81 and 1 at 4.12 Å)", "Ca4": "7 In at 3.17 to 3.64 Å and 4 Ca at 3.70 to 3.95 Å", "Ca5": "8 In at 3.26 to 3.73 Å and 4 Ca at 3.69 to 3.81 Å", "In1": "3 In (2 at 3.04 and 1 at 3.26 Å) and 7 Ca at 3.18 to 3.47 Å", "In2": "4 In (2 at 2.88 and 2 at 2.93 Å) and 8 Ca at 3.48 to 3.73 Å [distorted icosahedron]", "In3": "2 In at 2.93 Å and 7 Ca at 3.22 to 3.45 Å", "In4": "3 In (1 at 3.05 and 2 at 3.10 Å) and 8 Ca at 3.35 to 3.79 Å", "In5": "3 In (2 at 3.04 and 1 at 3.05 Å) and 9 Ca at 3.41 to 3.95 Å [distorted icosahedron]", "In6": "3 In (2 at 2.88 and 1 at 3.10 Å) and 7 Ca at 3.17 to 3.67 Å"}, "lowest_mixture_of_other_formulas": [{"formula": "CaIn", "space_group": "I4/mmm", "share_of_atoms": 0.889, "formation_energy_eV_per_atom": -0.586, "structure_is_from": "the Materials Project"}, {"formula": "CaIn2", "space_group": "P6_3/mmc", "share_of_atoms": 0.111, "formation_energy_eV_per_atom": -0.594, "structure_is_from": "the Materials Project"}], "energy_above_that_mixture_meV_per_atom": 38}, "notes_on_the_results": {"notes": ["The relaxed crystal is itself among the listed phases, one built by analogy with a form of Ca₁₃Al₁₄.", "No moments survive from a start with parallel spins."]}, "run_times": {"relaxation_and_ground_state": ["The learned potential PET-MAD, first guess at the structure, which DFT may not use (27 atoms): 12 s on 4 vCPUs (AMD EPYC).", "r²SCAN single point, 4 runs (27 atoms): from 13 s (48 k-points, light settings) to 48 s (135 k-points) on 16 vCPUs (Intel Xeon), summing to 1.8 min.", "r²SCAN relaxation (27 atoms, 48 k-points, 5 steps): 41 s on 16 vCPUs (Intel Xeon).", "r²SCAN single point with band energies (27 atoms, 75 k-points, bands at 120 k-points): 87 s on 16 vCPUs (Intel Xeon).", "Together these used 63 vCPU-minutes."]}}